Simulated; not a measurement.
{"formula": "Ni12Sn3Si", "space_group": "P4/mmm", "property": "plasma frequency and Fermi velocity", "method": {"name": "r²SCAN", "program": "The DFT code and BoltzTraP2 26.3.1", "known_error": "In our tests on 28 metals, its plasma frequencies missed the measured ones by 13% in the median and were mostly too high, most of all in the magnets Fe and FeSn, at 1.7 and 2.6 times the measured."}, "notes": ["BoltzTraP2 interpolated the bands from 112 irreducible k-points. The sums over the Fermi surface are at 300 K, without spin–orbit coupling. The plasma frequency is Drude's, unscreened. All electrons are taken to have one mean free path λ, which isn't calculated. Correlations that make electrons heavier are left out.", "These are the figures of the magnetic order that is given, and can change much with that order."], "caution": "The crystal's structure or ground state is in some doubt; see the notes after the results.", "structure": {"cell": {"a": 3.647, "c": 14.448}, "sites": [["Ni", "1a", 0, 0, 0], ["Ni", "1b", 0, 0, 0.5], ["Ni", "2g", 0, 0, 0.2587], ["Ni", "4i", 0, 0.5, 0.1292], ["Ni", "4i", 0, 0.5, 0.3896], ["Sn", "1c", 0.5, 0.5, 0], ["Sn", "2h", 0.5, 0.5, 0.258], ["Si", "1d", 0.5, 0.5, 0.5]], "relaxed_in": "r²SCAN", "starting_structure": "a calculated one from the Alexandria database"}, "values": {"plasma_frequency_eV": 1.78, "rms_fermi_velocity_1e5_m_per_s": 1.97, "resistivity_times_mean_free_path_1e-16_ohm_m2": 37.0, "lowest_plasma_frequency_eV": 1.44, "highest_plasma_frequency_eV": 1.93, "resistivity_times_mean_free_path_along_best_axis_1e-16_ohm_m2": 30.2, "resistivity_times_mean_free_path_along_worst_axis_1e-16_ohm_m2": 67.9, "spin_polarisation_of_current_percent": 19}, "ground_state": {"method": "r²SCAN", "program": "dft", "energy_above_hull_meV_per_atom": 13, "magnetic_order": "ferromagnetic", "kind_of_order_is_decided_in_this_method": false}, "notes_on_the_results": {"notes": ["The plasma frequency is 1.93 eV in the ab plane and 1.44 along c, with a root mean square of 1.78.", "The resistivity times λ is 30.2 × 10⁻¹⁶ Ω m² in the ab plane and 67.9 along c, with a harmonic mean of 37.0.", "The mean plasma frequency is 1.37 eV for the majority spin and 1.13 eV for the minority spin, which add in squares. In these sums the two spins have 0.09 and 0.28 states per eV and atom, with root-mean-square velocities of 3.06 and 1.45 × 10⁵ m/s. With one relaxation time, the current's spin polarisation is 19%, in favour of the majority spin.", "The remaining notes are on the crystal's structure and ground state.", "The magnetic order is undecided, since the lowest states are too close to rank with confidence. DFT often gives a metal weak moments that the real one lacks, so this one's may not be real."]}, "run_times": {"this_property": ["r²SCAN single point with band energies, 4 runs (16 atoms, 1,296 k-points, spin-polarised): from 43 s (bands at 56 k-points) to 62 s (bands at 112 k-points) on 16 vCPUs (AMD EPYC), summing to 3.7 min.", "BoltzTraP2, band interpolation and Boltzmann transport, 2 runs (16 atoms): 7 s (30 bands, 56 irreducible k-points) and 7 s (29 bands, 112 irreducible k-points) on 4 vCPUs (AMD EPYC).", "Together these used 60 vCPU-minutes."]}}